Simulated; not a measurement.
{"formula": "Na3InSb2", "space_group": "P2_1/c", "property": "band gap", "method": {"name": "HSE06, without phonons or spin–orbit coupling, but for the values that name the coupling", "program": "dft", "known_error": "In our tests on 27 semiconductors to which it gave under 1 eV, HSE06 missed the measured gap by 0.2 eV on average."}, "notes": ["HSE06's band edges were sought on its k-mesh, at points where the ground state's bands lie at or near their edges, and where its own levels pointed to a narrower gap. So a place that symmetry doesn't fix is usually taken from those bands, and is only rough.", "The change that spin–orbit coupling makes to the gap is from HSE06 made self-consistent with it.", "HSE06's band edges weren't searched for again with the coupling, so its gap with that may really be narrower.", "In our tests on 16 gaps under 4 eV, HSE06 with the coupling was 0.2 eV narrower than measured on average, and it can be 1 eV narrower in an ionic crystal.", "Coordinates of k are in the reciprocal axes of the conventional cell."], "caution": "The crystal's structure or ground state is in some doubt; see the notes after the results.", "values": {"band_gap_eV": 0.88, "gap_type": "indirect", "valence_top_at": "Γ", "conduction_bottom_at": "near k = (0, 0.42, 0)", "least_direct_gap_eV": 0.96, "least_direct_gap_at": "Γ", "band_gap_with_spin_orbit_eV": 0.71, "least_direct_gap_with_spin_orbit_eV": 0.78}, "structure": {"cell": {"a": 10.286, "b": 7.907, "c": 16.587, "beta": 92.92}, "sites": [["Na", "4e", 0.0626, 0.0104, 0.3935], ["Na", "4e", 0.1163, 0.1527, 0.047], ["Na", "4e", 0.1769, 0.5126, 0.3628], ["Na", "4e", 0.3131, 0.0294, 0.6473], ["Na", "4e", 0.3708, 0.1531, 0.2974], ["Na", "4e", 0.4295, 0.5313, 0.6081], ["In", "4e", 0.1399, 0.6471, 0.7079], ["In", "4e", 0.375, 0.6379, 0.9573], ["Sb", "4e", 0.093, 0.2201, 0.2261], ["Sb", "4e", 0.1496, 0.7388, 0.538], ["Sb", "4e", 0.3716, 0.2287, 0.4773], ["Sb", "4e", 0.3803, 0.7428, 0.7908]], "relaxed_in": "r²SCAN+rVV10", "starting_structure": "a measured one from the Crystallography Open Database"}, "ground_state": {"method": "r²SCAN+rVV10", "program": "dft", "energy_above_hull_meV_per_atom": 0, "band_gap_eV": 0.68, "band_gap_with_spin_orbit_eV": 0.54, "magnetic_order": "none"}, "notes_on_the_results": {"notes": ["The remaining notes are on the crystal's structure and ground state.", "The ground state's band edges weren't searched for again with spin–orbit coupling, so its gap with that may be too wide."]}, "run_times": {"this_property": ["HSE06 single point with band energies, 2 runs (48 atoms, 4 k-points): 67 s (bands at 1 k-point) and 2.1 min (bands at 7 k-points) on 32 vCPUs (Intel Xeon).", "HSE06+SOC single point with band energies (48 atoms, 4 k-points, bands at 1 k-point): 8.3 min on 32 vCPUs (Intel Xeon).", "Together these used 6.1 vCPU-hours."]}}